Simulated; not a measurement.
{"formula": "Nb2Ru5GaB2", "space_group": "P4/mbm", "property": "barrier to an atom's migration", "of": {"atom": "Ru", "mechanism": "interstitial", "path": "the easiest"}, "method": {"name": "r²SCAN in a supercell, on paths from nudged elastic bands in the learned potential PET-MAD", "program": "The DFT code, with UPET 0.3.1 and ASE 3.30 for the paths", "known_error": ""}, "notes": ["The barrier is the least energy, above the lowest form of one isolated interstitial, at which the hops that were found join into an endless path. The energy to make the interstitial, its binding to other defects, and zero-point motion are left out.", "The supercell has 60 atoms and repeats every 9.0 Å, with the crystal's lattice held. The interstitial is neutral, since the crystal is a metal.", "The potential's own figures and the hops' lengths come from structures that the learned potential PET-MAD relaxed and DFT didn't. The potential was trained on r²SCAN.", "The search follows a limited number of forms and hops, and can miss a lower path.", "Fixed settings of the search for hops, unless a run says otherwise: BFGS relaxes the defect's forms to 0.015 eV/Å or for 150 steps, whichever comes first. Each hop is first relaxed halfway along, in up to 5 of the roomiest ways past the atoms in between. Only hops that may bear on a barrier, and a few more, get a band, by one of those ways. Another way gets one only if its middle lies below that band's top, so a lower way can be missed. A band starts with 5 to 9 images between its ends, and has springs of 1 eV/Å² and the improved tangent. FIRE moves it to 0.3 eV/Å or for 25 steps, and then, with its top image climbing and looser limits for the others, to 0.04 eV/Å or for 80 steps. A band that passes a resting place is split there. A top image that hasn't settled is then moved on its own, by BFGS. A hop is given up if its ends relax to other places, if over 0.12 eV/Å is left on its top image, or if an atom jumps over 2.2 Å between images. In a larger cell BFGS relaxes each form and saddle to 0.01 eV/Å or for 110 steps, with a saddle kept from moving along its unstable mode, or along its band if none is found. It counts as lost there if its fastest atom's distance to one of its 4 nearest neighbours changes by over 0.3 Å. Any band still running 120 minutes into the search is stopped, and so is any relaxation at 180 minutes.", "Fixed settings of the denser bands in PET-MAD: up to 12 hops that still have no saddle, and may decide the easiest path or the barrier that was asked for, get such bands from two starts, and keep the lower. Those have 7 to 35 images between their ends, whatever number the run has set, and springs of 5 eV/Å². FIRE moves them whole for up to 250 steps, and only then do their top images climb, by BFGS. They are given up 220 minutes into the search, and in this potential the search's other two limits on time are 180 minutes longer than usual.", "Fixed settings of DFT's correction of a hop: it takes up to 10 quasi-Newton steps, which start from the potential's force constants and move no atom over 0.2 Å. They end once the next is predicted to change the energy by under 0.02 eV, or 0.06 after the last that is allowed, and that change is added. A saddle whose first forces reach 0.15 eV/Å (rms) is also tested by a step off it, if any step is left."], "caution": "Some of these results are doubtful; see the notes after them.", "structure": {"cell": {"a": 9.249, "c": 2.984}, "sites": [["Nb", "4g", 0.1762, 0.6762, 0], ["Ru", "2c", 0, 0.5, 0.5], ["Ru", "8j", 0.0695, 0.2153, 0.5], ["Ga", "2a", 0, 0, 0], ["B", "4g", 0.375, 0.875, 0]], "relaxed_in": "r²SCAN", "starting_structure": "a calculated one from the Alexandria database"}, "values": {"barrier_eV": 0.51, "path_crosses_the_crystal": "along c", "hops_calculated_in_DFT": [{"between": "form A and form B", "length_Å": 1.12, "saddle_above_the_lowest_form_eV": 0.31}, {"between": "form A and form B", "atoms_move_by_Å": [1.83, 1.69], "saddle_above_the_lowest_form_eV": 0.51}, {"between": "form B and form B", "atoms_move_by_Å": [1.75, 1.69], "saddle_above_the_lowest_form_eV": 0.51}, {"between": "form B and form B", "length_Å": 1.25, "direction": "along c", "saddle_above_the_lowest_form_eV": 0.61}], "energy_above_the_lowest_form_eV": {"form A": 0.0, "form B": 0.31}, "neighbours_of_the_atom_that_moves_farthest": {"at_the_limiting_saddle": "2 Ru at 2.23 to 2.51 Å and 1 B at 2.28 Å", "nearest_other_atom_there": "Nb at 2.43 Å"}, "by_the_learned_potential_alone": {"barrier_without_size_correction_eV": 0.47, "energies_along_the_limiting_hop_without_size_correction_eV": [0.01, 0.14, 0.35, 0.45, 0.48, 0.3, 0.13], "limiting_hop_bows_by_Å": 0.1}}, "ground_state": {"method": "r²SCAN", "program": "dft", "energy_above_hull_meV_per_atom": 0, "magnetic_order": "none"}, "notes_on_the_results": {"notes": ["As the potential relaxes it in this supercell, without DFT, the interstitial can rest in several forms. Form A is at (0.24, 0.04, 0.00), with 1 B at 2.17 Å, 1 Nb at 2.22 Å, 2 Ru at 2.27 Å and 1 Ga at 2.47 Å. Form B, which is 0.09 eV higher, is at (0.20, 0.11, 0.29), with 2 Nb at 2.22 to 2.60 Å, 2 Ru at 2.26 Å and 1 Ga at 2.43 Å. Form C, which is 0.75 eV higher, is at (0.14, 0.20, 0.00), with 1 B at 2.10 Å, 2 Ru at 2.24 Å, 1 Nb at 2.27 Å and 1 Ga at 2.46 Å.", "The barrier isn't corrected for the strain between the defect and its periodic copies, which is often worth 0.1 eV. The potential's correction, from a cell of 240 atoms (15.8 Å), wasn't applied, since the potential misses r²SCAN's energy for a form or saddle here by over 0.2 eV. With the larger cell's energies, the potential's own barrier would go from 0.47 to 0.52 eV. No elastic band was run there, and its forms and saddles were only relaxed again, so one of them may have turned into another.", "On the potential's interstitial and saddle, r²SCAN found forces of 0.23 eV/Å (rms). Relaxing them in r²SCAN moved atoms by up to 0.23 Å. That took 2 steps for the interstitial and 7 steps for the saddle.", "Of 21 candidate hops, the potential has a finished band for 18. The search dropped 2 of the 21 beforehand, for lying over about 5 eV halfway or for sliding to another resting place. With no correction for the cell's size, it has the limiting hop's top at 0.48 eV. The lowest hops that this calculation left to the potential are one from form B to form B, in which 2 atoms move together, by 1.75 and 1.69 Å, with its top at 0.60 eV; one from form A to form B, in which 2 atoms move together, by 1.83 and 1.69 Å, at 0.61 eV; one from form B to form C, of 1.36 Å, at 0.77 eV. Those with no finished band include one from form A to form B, of 2.89 Å, whose roughly relaxed middle lies at 0.66 eV.", "Joining hops into one network in all three directions takes 1.66 eV, by a calculation that rests partly on structures which only the potential relaxed. As the potential relaxes it, the path of the 1.66 eV hop bows 3.2 Å, so there may be other ways between its ends, which weren't followed.", "In the supercell the potential has 0.47 eV for the saddle that limits its own easiest path, and on the same structures, with no atom moved, a second potential, PET-OMat, has 0.88 eV."]}, "run_times": {"this_property": ["The learned potential PET-MAD, relaxations and nudged elastic bands for an interstitial's hops, then single points of the smaller cell in PET-OMat (61 atoms, at least 18 paths, minima and saddles relaxed again with 241 atoms): 37 min on 16 vCPUs (Intel Xeon).", "The learned potential PET-MAD, finite-difference Hessian to precondition DFT's steps, 6 runs (61 atoms): 43 to 57 s each on 4 vCPUs, summing to 5.0 min.", "r²SCAN single point, 35 runs (61 atoms, 5×5×5 k-mesh): 67 s to 7.6 min each on 16 vCPUs, summing to 2.1 h.", "Together these used 44 vCPU-hours."]}}